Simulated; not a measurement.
{"conductor": "Pt2Si (space group I4/mmm)", "space_group": "I4/mmm (139)", "shape": "a free-standing (001) film with both faces ending in Si", "atoms_in_the_bare_cut's_repeat": "Pt12Si7", "nominal_thickness_nm_at_r²SCAN's_lattice": 1.89, "series": ["The (001) films of Pt2Si (space group I4/mmm) with both faces ending in Si", "Conductors' bare films of about 1.8 nm in thickness"], "about": "The ballistic conductance counts the channels that are open along the current, with the atoms at rest. It's the most that this perfect periodic structure could pass, with ideal contacts, and isn't a resistivity: a real line conducts far less once it's longer than a mean free path, and roughness can scatter its surface's states most.", "method": "Plane-wave PAW DFT in VASP, in r²SCAN, PBEsol, RPBE and PBEsol+SOC, at 450 eV, with the datasets Si and Pt, about 15 Å of vacuum and no dipole correction. The structure is r²SCAN's, and in PBEsol and RPBE it's scaled evenly to that method's own bulk volume, without being relaxed again. PBEsol+SOC adds spin–orbit coupling to PBEsol's converged potential, without further self-consistency. The self-consistent run, which gives the work function, has a Gaussian smearing of 0.06 eV, and k-points that span 60 Å or more. In its fixed potential we took the bands and their slopes at 630 k-points in r²SCAN, on a mesh that is 3 times as fine near the Fermi level. Our own script then continued each level linearly across its cell of that mesh, found the chemical potential at 300 K, and averaged the number of open channels over the electrons' energies. The bulk's values are calculated likewise, along the same direction. The nominal thickness is that of a layer that holds the conductor's atoms at the bulk's mean volume for an atom. The excess energy is at 0 K, over as much of the bulk crystal as its atoms make, with the rest as diamond Si. That is a lower bound, as the conductor may form a richer compound before it can stand beside that element. 1 fΩ m² is 10⁻¹⁵ Ω m², and one quantum is 77.5 µS.", "structure_found_by": "It's a flat cut through the crystal. It keeps r²SCAN's bulk lattice along its plane, in the shortest repeat. PBEsol relaxed all its atoms, both as cut and from a shaken start with no symmetry. The shaken one ended no lower, to within 7 meV, so r²SCAN then relaxed the other. Longer repeats and other packings weren't searched, so it needn't be the lowest form, and a real film might reconstruct or break up. r²SCAN's relaxation has 0.1 eV of smearing, and k-points that span 40 Å or more. With those it also tried a start with parallel moments and one with mixed signs. No moment of 0.1 μB stayed that lowers the cell by 3 meV, so the final runs start with no spin.", "tests": "Our sums gave free electrons' exact conductance within 1% in one, two and three dimensions, but they can miscount at a node or a small gap, usually upwards, unless the mesh there is very fine. Several metals' bulk conductances are within about 1% of those that a second code, our DFT code, gave by another method, and CoSi's and CuAl2's within 3%. A finer mesh moved most tested bulks' by at most about 1%. In seven films, of Cu, Ru, Mo, NiAl, MoP, CoSi and NbAs, a cutoff of 600 eV, 5 Å more vacuum, denser k-points or a finer mesh for the bands moved r²SCAN's conductance by at most 1.1%, its excess energy by 0.4% and its work function by 0.03 eV (0.7%). ", "lab_check": "The conductance hasn't been checked against measurements. The work functions missed our check, on 24 clean faces of ten elements, in films of 1.5 nm or more, against Derry, Kern and Worth's recommended values (as arXiv:1902.07811 quotes them). On average r²SCAN's were 0.28 eV (5.9%) off, PBEsol's 0.20 eV (4.2%) and RPBE's 0.41 eV (8.7%), mostly too low, where our mark was 5%. Their changes between faces were 38 to 43% off, against a mark of 35%, though about 89% had the right sign.", "results": {"r²SCAN": {"ballistic_conductance_along": {"[010]": {"in_quanta_of_2e2_over_h_per_nm_of_width": 10.6, "per_area_of_the_cross_section_per_fOhm_m2": 0.434, "the_bulk's_per_fOhm_m2": 0.497, "over_the_bulk's": 0.873, "quanta_with_the_chemical_potential_shifted_by_eV": {"-0.2": 10.4, "-0.1": 9.89, "+0.1": 10.1, "+0.2": 9.82}, "conductivity_over_the_bulk's_if_all_states_had_one_lifetime": 0.552}, "[110]": {"in_quanta_of_2e2_over_h_per_nm_of_width": 11.1, "per_area_of_the_cross_section_per_fOhm_m2": 0.454, "the_bulk's_per_fOhm_m2": 0.539, "over_the_bulk's": 0.842, "quanta_with_the_chemical_potential_shifted_by_eV": {"-0.2": 10.8, "-0.1": 10.4, "+0.1": 10.4, "+0.2": 10.3}, "conductivity_over_the_bulk's_if_all_states_had_one_lifetime": 0.552}}, "density_of_states_at_the_chemical_potential_per_eV_and_atom_of_the_conductor": 0.373, "the_bulk's_density_of_states": 0.236, "work_function_eV": 4.98, "excess_energy_eV_per_atom": 0.113, "excess_energy_per_nominal_surface_J_m2": 1.1}, "PBEsol": {"lengths_scaled_by": 0.9962, "ballistic_conductance_along": {"[010]": {"in_quanta_of_2e2_over_h_per_nm_of_width": 10.6, "per_area_of_the_cross_section_per_fOhm_m2": 0.437, "the_bulk's_per_fOhm_m2": 0.5, "over_the_bulk's": 0.875, "quanta_with_the_chemical_potential_shifted_by_eV": {"-0.2": 10.3, "-0.1": 10.0, "+0.1": 10.1, "+0.2": 9.82}, "conductivity_over_the_bulk's_if_all_states_had_one_lifetime": 0.544}, "[110]": {"in_quanta_of_2e2_over_h_per_nm_of_width": 11.1, "per_area_of_the_cross_section_per_fOhm_m2": 0.458, "the_bulk's_per_fOhm_m2": 0.541, "over_the_bulk's": 0.847, "quanta_with_the_chemical_potential_shifted_by_eV": {"-0.2": 10.8, "-0.1": 10.5, "+0.1": 10.4, "+0.2": 10.2}, "conductivity_over_the_bulk's_if_all_states_had_one_lifetime": 0.544}}, "density_of_states_at_the_chemical_potential_per_eV_and_atom_of_the_conductor": 0.385, "the_bulk's_density_of_states": 0.248, "work_function_eV": 4.86, "excess_energy_eV_per_atom": 0.115, "excess_energy_per_nominal_surface_J_m2": 1.13}, "RPBE": {"lengths_scaled_by": 1.0118, "ballistic_conductance_along": {"[010]": {"in_quanta_of_2e2_over_h_per_nm_of_width": 10.3, "per_area_of_the_cross_section_per_fOhm_m2": 0.42, "the_bulk's_per_fOhm_m2": 0.489, "over_the_bulk's": 0.858, "quanta_with_the_chemical_potential_shifted_by_eV": {"-0.2": 10.3, "-0.1": 9.82, "+0.1": 10.0, "+0.2": 9.76}, "conductivity_over_the_bulk's_if_all_states_had_one_lifetime": 0.54}, "[110]": {"in_quanta_of_2e2_over_h_per_nm_of_width": 10.8, "per_area_of_the_cross_section_per_fOhm_m2": 0.437, "the_bulk's_per_fOhm_m2": 0.533, "over_the_bulk's": 0.82, "quanta_with_the_chemical_potential_shifted_by_eV": {"-0.2": 10.7, "-0.1": 10.3, "+0.1": 10.4, "+0.2": 10.2}, "conductivity_over_the_bulk's_if_all_states_had_one_lifetime": 0.54}}, "density_of_states_at_the_chemical_potential_per_eV_and_atom_of_the_conductor": 0.387, "the_bulk's_density_of_states": 0.258, "work_function_eV": 4.81, "excess_energy_eV_per_atom": 0.085, "excess_energy_per_nominal_surface_J_m2": 0.81}, "PBEsol+SOC": {"lengths_scaled_by": 0.9962, "ballistic_conductance_along": {"[010]": {"in_quanta_of_2e2_over_h_per_nm_of_width": 10.2, "per_area_of_the_cross_section_per_fOhm_m2": 0.419, "the_bulk's_per_fOhm_m2": 0.48, "over_the_bulk's": 0.873, "quanta_with_the_chemical_potential_shifted_by_eV": {"-0.2": 9.29, "-0.1": 9.51, "+0.1": 9.07, "+0.2": 8.42}, "conductivity_over_the_bulk's_if_all_states_had_one_lifetime": 0.495}, "[110]": {"in_quanta_of_2e2_over_h_per_nm_of_width": 10.6, "per_area_of_the_cross_section_per_fOhm_m2": 0.437, "the_bulk's_per_fOhm_m2": 0.515, "over_the_bulk's": 0.849, "quanta_with_the_chemical_potential_shifted_by_eV": {"-0.2": 9.83, "-0.1": 9.95, "+0.1": 9.44, "+0.2": 8.86}, "conductivity_over_the_bulk's_if_all_states_had_one_lifetime": 0.495}}, "density_of_states_at_the_chemical_potential_per_eV_and_atom_of_the_conductor": 0.435, "the_bulk's_density_of_states": 0.263}}, "agreement_on_the_conductance_per_area": {"[010]": {"range_across_methods_as_percent_of_their_mean": 4, "it_is": "below the bulk's in every method"}, "[110]": {"range_across_methods_as_percent_of_their_mean": 5, "it_is": "below the bulk's in every method"}}, "inside_the_film": {"about": "In r²SCAN. The shares of the conductance along [010] weigh each state by its projections on the atoms' spheres, which favour d orbitals.", "layers": 13, "spacings_of_the_top_layers_in_the_bulk_and_here_A": [[1.49, 1.402], [1.49, 1.511], [1.49, 1.51]], "percent_of_the_conductance_by_layer_from_the_top": [["Si", 4.7], ["Pt2", 14.6], ["Si", 1.2], ["Pt2", 13.9], ["Si", 1.6], ["Pt2", 13.4], ["Si", 1.3], ["Pt2", 13.4], ["Si", 1.6], ["Pt2", 13.9], ["Si", 1.2], ["Pt2", 14.6], ["Si", 4.7]]}, "structure_in_r²SCAN": {"repeat_A": [[3.9467, 0.0, 0.0], [0.0, 3.9467, 0.0]], "currents'_directions": {"[010]": [1.0, 0.0, 0.0], "[110]": [0.707, -0.707, 0.0]}, "atoms_A": [["Si", 0.0, 0.0, 7.559], ["Pt", 0.0, 1.973, 8.961], ["Pt", 1.973, 0.0, 8.961], ["Si", 1.973, 1.973, 10.472], ["Pt", 1.973, 0.0, 11.983], ["Pt", 0.0, 1.973, 11.983], ["Si", 0.0, 0.0, 13.47], ["Pt", 0.0, 1.973, 14.965], ["Pt", 1.973, 0.0, 14.965], ["Si", 1.973, 1.973, 16.45], ["Pt", 1.973, 0.0, 17.935], ["Pt", 0.0, 1.973, 17.935], ["Si", 0.0, 0.0, 19.43], ["Pt", 0.0, 1.973, 20.917], ["Pt", 1.973, 0.0, 20.917], ["Si", 1.973, 1.973, 22.428], ["Pt", 1.973, 0.0, 23.939], ["Pt", 0.0, 1.973, 23.939], ["Si", 0.0, 0.0, 25.341]]}, "run_times": ["r²SCAN relaxation of a bulk crystal, in VASP, 4 runs (2 to 3 atoms): 14 to 104 s each on 16 vCPUs (AMD EPYC, Intel Xeon).", "r²SCAN bands of a bulk crystal, in VASP (3 atoms): 668 s on 32 vCPUs (AMD EPYC).", "PBEsol relaxation of a bulk crystal, in VASP, 4 runs (2 to 3 atoms): 5 to 35 s each on 16 vCPUs (AMD EPYC, Intel Xeon).", "PBEsol bands of a bulk crystal, in VASP (3 atoms): 210 s on 32 vCPUs (AMD EPYC).", "RPBE relaxation of a bulk crystal, in VASP, 4 runs (2 to 3 atoms): 10 to 112 s each on 16 vCPUs (AMD EPYC, Intel Xeon).", "RPBE bands of a bulk crystal, in VASP (3 atoms): 232 s on 32 vCPUs (Intel Xeon).", "PBEsol bands with spin–orbit coupling of a bulk crystal, in VASP (3 atoms): 2,504 s on 32 vCPUs (AMD EPYC).", "PBEsol relaxation of a film, in VASP, 2 runs (19 atoms): 235 to 961 s each on 16 vCPUs (AMD EPYC).", "r²SCAN relaxation of a film, in VASP (19 atoms): 1,519 s on 16 vCPUs (AMD EPYC).", "r²SCAN single point of a film, in VASP, 2 runs (19 atoms): 1,194 to 2,753 s each on 16 vCPUs (AMD EPYC, Intel Xeon).", "r²SCAN bands of a film, in VASP (19 atoms): 7,602 s on 16 vCPUs (AMD EPYC).", "r²SCAN single point of a bulk crystal, in VASP, 2 runs (2 to 3 atoms): 27 to 97 s each on 16 vCPUs (AMD EPYC).", "PBEsol bands of a film, in VASP (19 atoms): 3,977 s on 16 vCPUs (Intel Xeon).", "PBEsol single point of a bulk crystal, in VASP, 2 runs (2 to 3 atoms): 9 to 21 s each on 16 vCPUs (AMD EPYC, Intel Xeon).", "RPBE bands of a film, in VASP (19 atoms): 6,330 s on 16 vCPUs (AMD EPYC).", "RPBE single point of a bulk crystal, in VASP, 2 runs (2 to 3 atoms): 9 to 47 s each on 16 vCPUs (AMD EPYC, Intel Xeon).", "PBEsol bands with spin–orbit coupling of a film, in VASP (19 atoms): 25,889 s on 16 vCPUs (Intel Xeon)."]}